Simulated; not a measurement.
{"formula": "KPbMnCl6", "space_group": "C2/c", "property": "electric field gradients and quadrupole couplings", "method": {"name": "r²SCAN+U+rVV10 (U = 1.7 eV on Mn)", "program": "dft", "known_error": "In our tests on 74 crystals, none a known magnet or with a U, 83 quadrupole couplings lay typically 10% from the measured ones, but small ones can be far off, and in four salts with nearly degenerate d orbitals Fe's Mössbauer splittings were mostly 1.6 to 3 times too large."}, "notes": ["The gradients are for atoms at rest. Vzz is the tensor's principal value of largest size. A coupling is the size of eQVzz/h, for the isotope's tabulated quadrupole moment Q (Stone, IAEA, INDC(NDS)-0833, 2021). A site's number counts its element's sites in the structure's order.", "Spin–orbit coupling is left out, which can move the gradients at and beside Pb. In our tests it moved some heavy elements' by next to nothing, and Bi's in Bi₂Se₃ by over half.", "We haven't compared a gradient at Pb with measurement, so the known error doesn't cover it.", "The gradients are those of the magnetic state, whose order, uneven filling of the orbitals or slight distortion can give a site a gradient or an asymmetry that the structure's symmetry forbids. Where it makes a site's atoms differ, the largest is given. An NQR line leaves out the hyperfine field of that order, which would split it.", "The remaining notes are on the crystal's structure and ground state.", "In our tests on five chlorides and bromides, the gap in r²SCAN with a U was up to 1.5 eV too narrow.", "r²SCAN+U+rVV10 can choose the wrong magnetic order, or give one to a crystal that really has none.", "With a U, an order of the d orbitals can distort a crystal far more than it really does."], "caution": "The crystal's structure or ground state is in some doubt; see the notes after the results.", "values": {"sites": {"K": {"Vzz_1e21_V_per_m2": -1.16, "asymmetry": 0.56, "isotope": "39K", "quadrupole_coupling_size_MHz": 1.69, "highest_NQR_line_MHz": 0.887}, "Pb": {"Vzz_1e21_V_per_m2": 17.4, "asymmetry": 0.25}, "Mn": {"Vzz_1e21_V_per_m2": -3.66, "asymmetry": 0.06, "isotope": "55Mn", "quadrupole_coupling_size_MHz": 29.2, "highest_NQR_line_MHz": 8.75}, "Cl1": {"Vzz_1e21_V_per_m2": 14.8, "asymmetry": 0.26, "Vzz_axis": "towards a neighbouring Mn", "isotope": "35Cl", "quadrupole_coupling_size_MHz": 29.3, "highest_NQR_line_MHz": 14.8}, "Cl2": {"Vzz_1e21_V_per_m2": 13.8, "asymmetry": 0.63, "Vzz_axis": "towards a neighbouring Mn", "isotope": "35Cl", "quadrupole_coupling_size_MHz": 27.2, "highest_NQR_line_MHz": 14.5}, "Cl3": {"Vzz_1e21_V_per_m2": -7.07, "asymmetry": 0.55, "Vzz_axis": "at 87° to its shortest bond (to Mn)", "isotope": "35Cl", "quadrupole_coupling_size_MHz": 14.0, "highest_NQR_line_MHz": 7.33}}}, "structure": {"cell": {"a": 7.119, "b": 12.156, "c": 12.118, "beta": 92.53}, "sites": [["K", "4a", 0, 0, 0], ["Pb", "4e", 0, 0.3232, 0.25], ["Mn", "4e", 0, 0.667, 0.25], ["Cl", "8f", 0.1243, 0.4663, 0.8678], ["Cl", "8f", 0.1447, 0.1985, 0.8617], ["Cl", "8f", 0.2052, 0.1707, 0.3694]], "relaxed_in": "r²SCAN+U+rVV10 (U = 1.7 eV on Mn)", "starting_structure": "a calculated one from the Alexandria database"}, "ground_state": {"method": "r²SCAN+U+rVV10", "program": "dft", "energy_above_hull_meV_per_atom": 72, "magnetic_order": "ferromagnetic", "kind_of_order_is_decided_in_this_method": false}, "notes_on_the_results": {"notes": ["By Löwdin's projections, Cl1's p orbital along the axis of Vzz holds 1.68 electrons, and the two across it 1.91 each on average; Cl2's p orbital along the axis of Vzz holds 1.69 electrons, and the two across it 1.90 each on average; Cl3's p orbital along the axis of Vzz holds 1.95 electrons, and the two across it 1.82 each on average. These counts move charge from anions to cations, so they compare only between sites with like neighbours, and to about 0.03 electron. In our tests such counts followed large changes of a gradient, but not always those of about 10%.", "The remaining notes are on the crystal's structure and ground state.", "The crystal's relaxation began in space group P-31c with 18 atoms in the primitive cell, and didn't keep that symmetry.", "The magnetic order is undecided, since the lowest states are too close to rank with confidence. The spins lie 7.0 Å or more apart and hardly couple, so they would be paramagnetic at all but the lowest temperatures.", "The gap depends on the order: in r²SCAN+U+rVV10 and on the same k-points, another state, with opposed spins and no net moment, has a gap that is 0.12 eV wider.", "The electrons with a U may settle in several states, and this is the lowest that a search found in this cell."]}, "run_times": {"this_property": ["r²SCAN+U+rVV10 single point with electric field gradients (18 atoms, 108 k-points, spin-polarised): 60 s on 16 vCPUs (Intel Xeon).", "r²SCAN+U+rVV10 single point (18 atoms, 108 k-points, spin-polarised): 85 s on 16 vCPUs (Intel Xeon).", "Together these used 39 vCPU-minutes."]}}